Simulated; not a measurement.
{"formula": "Ag3Zn2Ga3", "space_group": "P-1", "property": "plasma frequency and Fermi velocity", "method": {"name": "r²SCAN", "program": "The DFT code and BoltzTraP2 26.3.1", "known_error": "In our tests on 28 metals, its plasma frequencies missed the measured ones by 13% in the median and were mostly too high, most of all in the magnets Fe and FeSn, at 1.7 and 2.6 times the measured."}, "notes": ["BoltzTraP2 interpolated the bands from 6530 irreducible k-points. The sums over the Fermi surface are at 300 K, without spin–orbit coupling. The plasma frequency is Drude's, unscreened. All electrons are taken to have one mean free path λ, which isn't calculated. Correlations that make electrons heavier are left out."], "structure": {"cell": {"a": 4.007, "b": 4.148, "c": 8.472, "alpha": 95.22, "beta": 106, "gamma": 96.37}, "sites": [["Ag", "1a", 0, 0, 0], ["Ag", "2i", 0.3721, 0.8435, 0.7341], ["Zn", "2i", 0.2471, 0.2599, 0.5039], ["Ga", "1e", 0.5, 0.5, 0], ["Ga", "2i", 0.129, 0.651, 0.2622]], "relaxed_in": "r²SCAN", "starting_structure": "a calculated one from the Alexandria database"}, "values": {"plasma_frequency_eV": 7.68, "rms_fermi_velocity_1e5_m_per_s": 11.6, "resistivity_times_mean_free_path_1e-16_ohm_m2": 10.1, "lowest_plasma_frequency_eV": 6.91, "highest_plasma_frequency_eV": 8.39, "resistivity_times_mean_free_path_along_best_axis_1e-16_ohm_m2": 8.51, "resistivity_times_mean_free_path_along_worst_axis_1e-16_ohm_m2": 12.4}, "ground_state": {"method": "r²SCAN", "program": "dft", "energy_above_hull_meV_per_atom": 85, "magnetic_order": "none"}, "notes_on_the_results": {"notes": ["The plasma frequency is 8.39 eV at 12° from the normal to the bc plane, 7.68 at 21° from b and 6.91 at 5° from [011], with a root mean square of 7.68. On their own k-mesh, these sums have 0.28 states per eV and atom at the Fermi level.", "The resistivity times λ is 8.51 × 10⁻¹⁶ Ω m² at 14° from the normal to the bc plane, 10.2 at 21° from b and 12.4 at 6° from [011], with a harmonic mean of 10.1."]}, "run_times": {"this_property": ["r²SCAN single point with band energies, 12 runs (8 atoms, 360 k-points): from 11 s (bands at 320 k-points) to 57 s (bands at 1,306 k-points) on 16 vCPUs, summing to 5.4 min.", "BoltzTraP2, band interpolation and Boltzmann transport, 3 runs (8 atoms, 6 bands): from 11 s (302 irreducible k-points) to 30 s (2,378 irreducible k-points) on 4 vCPUs (Intel Xeon), summing to 53 s.", "BoltzTraP2, band interpolation and Boltzmann transport (8 atoms, 6 bands, 6,530 irreducible k-points): 94 s on 32 vCPUs (AMD EPYC).", "Together these used 2.3 vCPU-hours."]}}